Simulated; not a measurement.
{"formula": "Ca2Pd5Sn", "space_group": "I4mm", "property": "relaxed structure and formation energy", "method": {"name": "r²SCAN", "program": "dft", "known_error": "On alloys and other crystals with few anions or none in our tests, it missed measured formation enthalpies by 0.05 eV per atom and volumes by 1.5% on average. Its competing phases and elements may have used any of our builds. Put on one zero, their energies agreed within 0.13 meV per atom in nine of ten, but about one magnetic run in fifty ended in another state."}, "notes": ["A learned potential took the relaxation's first steps, and DFT finished it. No distortion of lower symmetry was looked for, except any that an order of spins or orbitals brings, so the crystal may be unstable against one.", "The values with spin–orbit coupling rest on a further run, with no atom moved. All the others leave it out.", "The hull is built from a list of measured and predicted phases of these elements, in the same method. Most of those were relaxed by a learned potential and then loosely by DFT, which in a few left the potential's cell as it was.", "In our tests the cohesive energies of 22 transition metals missed by 0.4 eV per atom on average, and a compound carries its elements' errors in proportion.", "The states at the Fermi level are averaged over about 0.1 eV.", "A label such as Pd1 counts that element's sites, in the structure's order.", "The formation energy is relative to fcc Ca, fcc Pd (ferromagnetic in r²SCAN, unlike the real metal; the moments lower that metal by about 10 meV per Pd atom) and grey Sn.", "Our list of phases has no other structure of this formula, so none was compared.", "r²SCAN puts grey tin, the reference for Sn, about 0.1 eV per atom too far below white tin, the metal (against the real difference in Mehl et al., arXiv:2010.07168). So a metal's formation energy can be about 0.1 eV too high for each Sn atom, as our fit to measured intermetallics also finds, with a wide scatter. That changes its energy above the hull only where elemental Sn is a competing phase."], "values": {"formation_energy_eV_per_atom": -0.636, "energy_above_hull_meV_per_atom": 71, "cohesive_energy_eV_per_atom": 4.13, "band_gap_eV": 0.0, "states_at_fermi_level_per_eV_per_atom": 0.25, "unenhanced_sommerfeld_coefficient_mJ_per_K2_per_mol_of_atoms": 0.6, "density_g_per_cm3": 8.41, "volume_Å3_per_atom": 18.04, "magnetic_order": "none", "formation_energy_with_spin_orbit_eV_per_atom": -0.63, "band_gap_with_spin_orbit_eV": 0.0, "states_at_fermi_level_with_spin_orbit_per_eV_per_atom": 0.25, "dimensions_of_bonding": 3, "is_polar": true, "nearest_neighbours_Å": {"Pd–Sn": 2.81, "Pd–Pd": 2.84, "Ca–Pd": 2.86}, "neighbours": {"Ca": "10 Pd (4 at 2.86, 4 at 2.90 and 2 at 3.18 Å) and 2 Sn at 3.22 Å", "Pd1": "8 Pd (4 at 2.86 and 4 at 2.93 Å), 1 Sn at 2.86 Å and 4 Ca at 3.18 Å", "Pd2": "2 Sn at 2.81 and 3.03 Å, 4 Pd (2 at 2.84, 1 at 2.86 and 1 at 2.93 Å) and 4 Ca (2 at 2.86 and 2 at 2.90 Å)", "Sn": "9 Pd (4 at 2.81, 1 at 2.86 and 4 at 3.03 Å) and 4 Ca at 3.22 Å"}, "shortest_distances_of_other_pairs_Å": {"Ca–Ca": 3.58}, "lowest_mixture_of_other_formulas": [{"formula": "Ca2Pd9Sn3", "space_group": "Cmcm", "share_of_atoms": 0.438, "formation_energy_eV_per_atom": -0.657, "structure_is_by_analogy": true}, {"formula": "CaPd2", "space_group": "Fd-3m", "share_of_atoms": 0.375, "formation_energy_eV_per_atom": -0.716, "structure_is_from": "the Materials Project"}, {"formula": "Ca2Pd3Sn", "space_group": "R-3m", "share_of_atoms": 0.188, "formation_energy_eV_per_atom": -0.806, "structure_is_by_analogy": true}], "energy_above_that_mixture_meV_per_atom": 71}, "structure": {"cell": {"a": 6.352, "c": 7.152}, "sites": [["Ca", "4b", 0, 0.5, 0], ["Pd", "2a", 0, 0, 0.0284], ["Pd", "8c", 0.2236, 0.2236, 0.7447], ["Sn", "2a", 0, 0, 0.4278]], "relaxed_in": "r²SCAN", "before_relaxation": {"source": "a calculated one from the Alexandria database", "space_group": "I4mm", "cell": {"a": 6.44, "c": 7.141}, "sites": [["Ca", "4b", 0, 0.5, 0], ["Pd", "2a", 0, 0, 0.0312], ["Pd", "8c", 0.2234, 0.2234, 0.7455], ["Sn", "2a", 0, 0, 0.431]]}}, "notes_on_the_results": {"notes": ["No lower state came from starting with parallel spins.", "It has no gap, as the valence and conduction bands overlap, by at least 0.29 eV.", "With spin–orbit coupling it has no gap, as the valence and conduction bands overlap by at least 0.33 eV. Without it there is none, as they overlap by at least 0.29 eV. The two overlaps come from different k-points, so a change in them needn't all be the coupling's."]}, "run_times": {"relaxation_and_ground_state": ["The learned potential PET-MAD, first guess at the structure, which DFT may not use (8 atoms): 17 s on 4 vCPUs (AMD EPYC).", "r²SCAN single point, 5 runs (8 atoms): from 9 s (4×4×4 k-mesh, spin-polarised) to 18 s (9×9×9 k-mesh) on 4 vCPUs (AMD EPYC), summing to 61 s.", "r²SCAN relaxation (8 atoms, 256 k-points, 5 steps): 14 s on 4 vCPUs (AMD EPYC).", "r²SCAN relaxation (8 atoms, 9×9×9 k-mesh, 6 steps): 15 s on 16 vCPUs (AMD EPYC).", "r²SCAN single point with band energies, 3 runs (8 atoms, 7×7×7 k-mesh): from 20 s (bands at 29 k-points) to 34 s (bands at 150 k-points) on 4 vCPUs (AMD EPYC), summing to 77 s.", "r²SCAN single point with band energies (8 atoms, 7×7×7 k-mesh, bands at 465 k-points): 35 s on 16 vCPUs (AMD EPYC).", "r²SCAN single point with density of states (8 atoms, 5×5×5 k-mesh, 10×10×10 k-mesh for the density of states): 24 s on 4 vCPUs (AMD EPYC).", "r²SCAN+SOC single point with density of states (8 atoms, 5×5×5 k-mesh, 10×10×10 k-mesh for the density of states): 21 s on 16 vCPUs (AMD EPYC).", "r²SCAN+SOC single point with band energies (8 atoms, 5×5×5 k-mesh, bands at 9 k-points): 30 s on 4 vCPUs (AMD EPYC).", "Together these used 34 vCPU-minutes."]}}